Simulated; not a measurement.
{"formula": "C15H15IN2O4", "space_group": "Cc", "property": "electric field gradients and quadrupole couplings", "method": {"name": "r²SCAN+rVV10", "program": "dft", "known_error": "In our tests on 74 crystals, 83 quadrupole couplings of various elements lay typically 10% from the measured ones, and within 25% four times in five, though small ones can be far off."}, "notes": ["The gradients are for atoms at rest. Vzz is the tensor's principal value of largest size. A coupling is the size of eQVzz/h, for the isotope's tabulated quadrupole moment Q (Stone, IAEA, INDC(NDS)-0833, 2021). A site's number counts its element's sites in the structure's order.", "Spin–orbit coupling is left out, which can move the gradients at and beside I. In our tests it moved some heavy elements' by next to nothing, and Bi's in Bi₂Se₃ by over half.", "Our tests had no ²H, and no ¹⁴N in a molecule. Where water or a CH₃, NH₃ or NH₄ group turns, a measured coupling is an average, and can be far smaller.", "The remaining notes are on the crystal's structure and ground state.", "In a crystal of molecules, the gap in r²SCAN+rVV10 was typically 35 to 45% narrower than by G₀W₀ in our tests."], "caution": "Some of these results are doubtful; see the notes after them.", "values": {"sites": {"C1": {"Vzz_1e21_V_per_m2": -3.4, "asymmetry": 0.15}, "C2": {"Vzz_1e21_V_per_m2": 3.21, "asymmetry": 0.76}, "C3": {"Vzz_1e21_V_per_m2": 2.8, "asymmetry": 0.19}, "C4": {"Vzz_1e21_V_per_m2": 2.17, "asymmetry": 0.16}, "C5": {"Vzz_1e21_V_per_m2": 4.11, "asymmetry": 0.07}, "C6": {"Vzz_1e21_V_per_m2": -3.75, "asymmetry": 0.26}, "C7": {"Vzz_1e21_V_per_m2": 2.08, "asymmetry": 0.27}, "C8": {"Vzz_1e21_V_per_m2": -2.66, "asymmetry": 0.67}, "C9": {"Vzz_1e21_V_per_m2": 3.02, "asymmetry": 0.16}, "C10": {"Vzz_1e21_V_per_m2": 1.95, "asymmetry": 0.28}, "C11": {"Vzz_1e21_V_per_m2": 3.37, "asymmetry": 0.11}, "C12": {"Vzz_1e21_V_per_m2": 2.8, "asymmetry": 0.47}, "C13": {"Vzz_1e21_V_per_m2": 3.09, "asymmetry": 0.12}, "C14": {"Vzz_1e21_V_per_m2": -1.36, "asymmetry": 0.94}, "C15": {"Vzz_1e21_V_per_m2": 1.49, "asymmetry": 0.52}, "H1": {"Vzz_1e21_V_per_m2": 2.75, "asymmetry": 0.08, "isotope": "2H", "quadrupole_coupling_size_MHz": 0.19, "highest_NQR_line_MHz": 0.146}, "H2": {"Vzz_1e21_V_per_m2": 2.94, "asymmetry": 0.14, "isotope": "2H", "quadrupole_coupling_size_MHz": 0.203, "highest_NQR_line_MHz": 0.16}, "H3": {"Vzz_1e21_V_per_m2": 2.72, "asymmetry": 0.1, "isotope": "2H", "quadrupole_coupling_size_MHz": 0.188, "highest_NQR_line_MHz": 0.146}, "H4": {"Vzz_1e21_V_per_m2": 3.57, "asymmetry": 0.17, "isotope": "2H", "quadrupole_coupling_size_MHz": 0.247, "highest_NQR_line_MHz": 0.196}, "H5": {"Vzz_1e21_V_per_m2": 2.89, "asymmetry": 0.07, "isotope": "2H", "quadrupole_coupling_size_MHz": 0.2, "highest_NQR_line_MHz": 0.153}, "H6": {"Vzz_1e21_V_per_m2": 2.68, "asymmetry": 0.22, "isotope": "2H", "quadrupole_coupling_size_MHz": 0.185, "highest_NQR_line_MHz": 0.149}, "H7": {"Vzz_1e21_V_per_m2": 2.88, "asymmetry": 0.07, "isotope": "2H", "quadrupole_coupling_size_MHz": 0.199, "highest_NQR_line_MHz": 0.153}, "H8": {"Vzz_1e21_V_per_m2": 2.74, "asymmetry": 0.09, "isotope": "2H", "quadrupole_coupling_size_MHz": 0.189, "highest_NQR_line_MHz": 0.146}, "H9": {"Vzz_1e21_V_per_m2": 2.66, "asymmetry": 0.09, "isotope": "2H", "quadrupole_coupling_size_MHz": 0.184, "highest_NQR_line_MHz": 0.142}, "H10": {"Vzz_1e21_V_per_m2": 2.88, "asymmetry": 0.07, "isotope": "2H", "quadrupole_coupling_size_MHz": 0.199, "highest_NQR_line_MHz": 0.153}, "H11": {"Vzz_1e21_V_per_m2": 2.85, "asymmetry": 0.05, "isotope": "2H", "quadrupole_coupling_size_MHz": 0.197, "highest_NQR_line_MHz": 0.15}, "H12": {"Vzz_1e21_V_per_m2": 2.63, "asymmetry": 0.07, "isotope": "2H", "quadrupole_coupling_size_MHz": 0.182, "highest_NQR_line_MHz": 0.14}, "H13": {"Vzz_1e21_V_per_m2": 2.81, "asymmetry": 0.06, "isotope": "2H", "quadrupole_coupling_size_MHz": 0.194, "highest_NQR_line_MHz": 0.149}, "H14": {"Vzz_1e21_V_per_m2": 2.58, "asymmetry": 0.22, "isotope": "2H", "quadrupole_coupling_size_MHz": 0.178, "highest_NQR_line_MHz": 0.144}, "H15": {"Vzz_1e21_V_per_m2": 2.87, "asymmetry": 0.08, "isotope": "2H", "quadrupole_coupling_size_MHz": 0.198, "highest_NQR_line_MHz": 0.152}, "O1": {"Vzz_1e21_V_per_m2": 14.3, "asymmetry": 0.55, "isotope": "17O", "quadrupole_coupling_size_MHz": 8.88, "highest_NQR_line_MHz": 2.53}, "O2": {"Vzz_1e21_V_per_m2": -13.9, "asymmetry": 0.64, "isotope": "17O", "quadrupole_coupling_size_MHz": 8.61, "highest_NQR_line_MHz": 2.42}, "O3": {"Vzz_1e21_V_per_m2": -16.8, "asymmetry": 0.89, "isotope": "17O", "quadrupole_coupling_size_MHz": 10.4, "highest_NQR_line_MHz": 2.8}, "O4": {"Vzz_1e21_V_per_m2": 13.7, "asymmetry": 0.51, "isotope": "17O", "quadrupole_coupling_size_MHz": 8.51, "highest_NQR_line_MHz": 2.44}, "N1": {"Vzz_1e21_V_per_m2": -8.0, "asymmetry": 0.81, "isotope": "14N", "quadrupole_coupling_size_MHz": 3.95, "highest_NQR_line_MHz": 3.77}, "N2": {"Vzz_1e21_V_per_m2": -9.4, "asymmetry": 0.57, "isotope": "14N", "quadrupole_coupling_size_MHz": 4.65, "highest_NQR_line_MHz": 4.15}, "I": {"Vzz_1e21_V_per_m2": 108, "asymmetry": 0.05, "Vzz_axis": "towards a neighbouring C", "isotope": "127I", "quadrupole_coupling_size_MHz": 1797, "highest_NQR_line_MHz": 539}}}, "structure": {"cell": {"a": 10.084, "b": 12.04, "c": 12.889, "beta": 102.81}, "sites": [["C", "4a", 0, 0.0119, 0], ["C", "4a", 0.0266, 0.3732, 0.8907], ["C", "4a", 0.0496, 0.0541, 0.8281], ["C", "4a", 0.1311, 0.0452, 0.0491], ["C", "4a", 0.1506, 0.3423, 0.5501], ["C", "4a", 0.1504, 0.2581, 0.2183], ["C", "4a", 0.1619, 0.2125, 0.3197], ["C", "4a", 0.1786, 0.088, 0.8787], ["C", "4a", 0.2204, 0.0829, 0.9892], ["C", "4a", 0.2664, 0.269, 0.1762], ["C", "4a", 0.2862, 0.1743, 0.376], ["C", "4a", 0.3256, 0.478, 0.8326], ["C", "4a", 0.3894, 0.2275, 0.2316], ["C", "4a", 0.4009, 0.1778, 0.3316], ["C", "4a", 0.4582, 0.4844, 0.3876], ["H", "4a", 0.0165, 0.0554, 0.7422], ["H", "4a", 0.0294, 0.3184, 0.0931], ["H", "4a", 0.1048, 0.2606, 0.5549], ["H", "4a", 0.0781, 0.4893, 0.5703], ["H", "4a", 0.0717, 0.2052, 0.3516], ["H", "4a", 0.0971, 0.4047, 0.752], ["H", "4a", 0.1627, 0.0412, 0.135], ["H", "4a", 0.1314, 0.3675, 0.4668], ["H", "4a", 0.2606, 0.3358, 0.5813], ["H", "4a", 0.2575, 0.3068, 0.0988], ["H", "4a", 0.2946, 0.137, 0.4537], ["H", "4a", 0.3006, 0.4783, 0.7457], ["H", "4a", 0.3227, 0.1068, 0.0288], ["H", "4a", 0.3287, 0.4558, 0.0116], ["H", "4a", 0.4776, 0.2353, 0.197], ["O", "4a", 0.0261, 0.2881, 0.164], ["O", "4a", 0.0493, 0.3902, 0.9889], ["O", "4a", 0.0909, 0.4199, 0.6103], ["O", "4a", 0.4169, 0.4755, 0.0611], ["N", "4a", 0.1185, 0.4044, 0.834], ["N", "4a", 0.2404, 0.4436, 0.8872], ["I", "4a", 0.3161, 0.1432, 0.7891]], "relaxed_in": "r²SCAN+rVV10", "starting_structure": "a measured one from the Crystallography Open Database"}, "ground_state": {"method": "r²SCAN+rVV10", "program": "dft", "energy_above_hull_meV_per_atom": 256, "magnetic_order": "none"}, "notes_on_the_results": {"notes": ["Among the atoms of I, Vzz lies along 2 different directions.", "By Löwdin's projections, I's p orbital along the axis of Vzz holds 1.08 electrons, and the two across it 1.95 each on average. These counts move charge from anions to cations, so they compare only between sites with like neighbours, and to about 0.03 electron. In our tests such counts followed large changes of a gradient, but not always those of about 10%.", "Where the asymmetry is near 1, Vzz's sign and axis say little.", "The remaining notes are on the crystal's structure and ground state.", "Its volume ends 6% smaller than in the measured structure from which it began. The calculation leaves out thermal and zero-point expansion."]}, "run_times": {"this_property": ["r²SCAN+rVV10 single point with electric field gradients (74 atoms, 60 k-points): 31 s on 16 vCPUs (Intel Xeon).", "r²SCAN+rVV10 single point (74 atoms, 60 k-points): 1.7 min on 16 vCPUs (Intel Xeon).", "Together these used 35 vCPU-minutes."]}}